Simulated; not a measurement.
{"material": "ZnS₀.₆₈₇₅Te₀.₃₁₂₅/Ge on Ge(110)", "family": "junctions between semiconductors of different families", "design": {"substrate": "Ge", "face": "110", "first": "ZnS0.6875Te0.3125", "second": "Ge"}, "junction": "ZnS₀.₆₈₇₅Te₀.₃₁₂₅/Ge on Ge(110)", "substrate": "Ge", "face": "110", "method": "VASP. Each layer is strained to the substrate's lattice and relaxed in r²SCAN+rVV10. Its band edges are HSE06's, plus the shift that spin–orbit coupling gives the valence edge in r²SCAN. A superlattice of the two, relaxed in r²SCAN, lines them up. An alloy's conduction edge is the centre of its lowest unfolded valley. Its valence edge comes from the centre of its cell's three top levels, split again by the standard three-band formula, with its parents' calculated splitting under this strain and the cell's own strength of spin–orbit coupling.", "check_against_measurements": {"summary": "Against 14 measured junctions between families, the barrier for holes missed by 0.38 eV on average and by up to 0.75. Ten have germanium or its tin alloy as one side, six of them from one laboratory, and all ten steps came out too large in size. Only two join a III–V to a II–VI, and both came out about 0.2 eV too small. The other two, with silicon and copper chloride, came out 0.6 eV too small, and silicon-rich layers were left out of these rules after that was seen. Ten were measured on (001), where the offset depends on the interface's make-up, and all were calculated on (110). Barriers for electrons missed by 0.34 on average, their changes were no better than predicting none, and the gaps weren't scored.", "properties": {"barrier for holes": {"bar": "missed, with values 0.38 eV off on average against a bar of 0.34, though its error in a change is 0.17 where predicting no change has 0.49", "least_change_taken_as_resolved": "0.65 eV"}}, "failed": {"barrier for electrons": "an error in a change of 0.34 eV, against a bar of 0.17 and 0.33 for predicting no change"}}, "limits": "The atoms are at rest and the interfaces abrupt. Each layer is taken as coherent and uniform, whether or not it could be grown so. This method's gaps are mostly too small, by up to about 0.3 eV in cubic III–V compounds, 0.5 in cubic II–VI ones and 0.9 in ZnO, so it can close a narrow gap that is really open. Real interfaces between families mix and dope each other, which is left out. Against the centre of the top levels in cells of 256 atoms, in r²SCAN without spin–orbit coupling, an alloy's valence edge was mostly within 0.04 eV, but up to 0.12 too low in alloys of very unlike anions, whose highest, partly localised level lay up to 0.18 above it. The small cell also mixes the valleys, so the conduction edge can lie 0.3 eV above the cell's lowest level, and is then uncertain by about 0.1.", "definition": "A barrier is the step in energy that a carrier meets in passing from the first layer into the second, as the mean of the superlattice's two interfaces. For electrons it is the second layer's conduction edge less the first's, and for holes the first layer's valence edge less the second's.", "barriers_eV": {"HSE06": {"electrons": -0.069, "holes": -1.197}, "HSE06 with spin–orbit coupling": {"electrons": -0.069, "holes": -1.17}}, "alignment_as_calculated": "of type I, with both carriers in the second layer, though its smaller barrier is near enough to zero for the method's error to change the type", "first_layer": {"material": "ZnS0.6875Te0.3125", "cell": "one special quasirandom structure of 32 atoms", "unstrained_a_by_Vegards_law_A": 5.595, "mean_strain_in_plane_percent": 0.98, "strain_along_growth_axis_percent": -0.52, "mean_tensile_stress_in_plane_GPa": 1.4, "mean_bond_lengths_A": {"Zn–S": 2.37, "Zn–Te": 2.593}, "band_gap_eV": {"HSE06": 2.078, "HSE06 with spin–orbit coupling": 1.955}, "HSE06_valleys_above_conduction_edge_eV": {"Γ": [0.0], "L": [1.08, 1.08, 1.19, 1.2], "X": [1.21, 1.22, 1.21], "Δ": [1.33, 1.33, 1.32]}, "splitting_of_top_two_valence_bands_from_its_parents_under_this_strain_eV": 0.069, "small_cells_own_highest_level_above_the_valence_edge_eV": 0.155, "structure_before_relaxing": {"cell_A": [[7.99, 0.0, 0.0], [0.0, 11.3, 0.0], [0.0, 0.0, 7.866]], "symbols": ["Zn", "S", "Zn", "S", "Zn", "Te", "Zn", "S", "Zn", "S", "Zn", "S", "Zn", "S", "Zn", "Te", "Zn", "S", "Zn", "S", "Zn", "S", "Zn", "S", "Zn", "S", "Zn", "Te", "Zn", "Te", "Zn", "Te"], "positions_A": [[0.0, 0.0, 0.983], [0.0, 1.412, 2.95], [1.998, 2.825, 2.95], [1.998, 4.238, 0.983], [0.0, 0.0, 4.916], [0.0, 1.412, 6.883], [1.998, 2.825, 6.883], [1.998, 4.238, 4.916], [0.0, 5.65, 0.983], [0.0, 7.062, 2.95], [1.998, 8.475, 2.95], [1.998, 9.888, 0.983], [0.0, 5.65, 4.916], [0.0, 7.062, 6.883], [1.998, 8.475, 6.883], [1.998, 9.888, 4.916], [3.995, 0.0, 0.983], [3.995, 1.412, 2.95], [5.993, 2.825, 2.95], [5.993, 4.238, 0.983], [3.995, 0.0, 4.916], [3.995, 1.412, 6.883], [5.993, 2.825, 6.883], [5.993, 4.238, 4.916], [3.995, 5.65, 0.983], [3.995, 7.062, 2.95], [5.993, 8.475, 2.95], [5.993, 9.888, 0.983], [3.995, 5.65, 4.916], [3.995, 7.062, 6.883], [5.993, 8.475, 6.883], [5.993, 9.888, 4.916]]}, "structure_after_relaxing": {"cell_A": [[7.99, 0.0, 0.0], [0.0, 11.3, 0.0], [0.0, 0.0, 7.872]], "symbols": ["Zn", "S", "Zn", "S", "Zn", "Te", "Zn", "S", "Zn", "S", "Zn", "S", "Zn", "S", "Zn", "Te", "Zn", "S", "Zn", "S", "Zn", "S", "Zn", "S", "Zn", "S", "Zn", "Te", "Zn", "Te", "Zn", "Te"], "positions_A": [[0.147, 0.015, 1.149], [0.018, 1.575, 2.894], [1.983, 2.872, 2.947], [1.997, 4.245, 1.034], [-0.013, 0.177, 4.717], [0.013, 1.537, 6.908], [2.125, 3.032, 6.887], [1.991, 4.241, 4.866], [0.007, 5.56, 1.006], [0.024, 6.932, 2.934], [2.013, 8.299, 2.829], [2.008, 9.892, 1.052], [0.023, 5.59, 4.906], [0.059, 6.908, 6.916], [1.851, 8.472, 7.05], [1.997, 9.896, 4.885], [3.858, 0.14, 0.998], [3.969, 1.556, 2.931], [5.999, 2.846, 2.929], [5.999, 4.244, 1.033], [3.976, 0.288, 4.936], [3.966, 1.573, 6.927], [5.853, 2.996, 6.902], [5.994, 4.242, 4.868], [4.001, 5.466, 1.128], [3.96, 6.925, 2.925], [5.967, 8.145, 2.943], [5.983, 9.89, 1.031], [3.974, 5.492, 4.76], [3.979, 6.957, 6.898], [6.193, 8.305, 6.888], [5.969, 9.891, 4.87]]}}, "second_layer": {"material": "Ge", "cell": "four atoms", "unstrained_a_by_Vegards_law_A": 5.65, "mean_strain_in_plane_percent": 0.0, "strain_along_growth_axis_percent": -0.0, "mean_tensile_stress_in_plane_GPa": -0.1, "mean_bond_lengths_A": {"Ge–Ge": 2.447}, "band_gap_eV": {"HSE06": 0.812, "HSE06 with spin–orbit coupling": 0.716}, "HSE06_valleys_above_conduction_edge_eV": {"L": [-0.0, -0.0, 0.0, 0.0], "Γ": [0.09], "Δ": [0.24, 0.24, 0.24], "X": [0.44, 0.44, 0.44]}, "r2SCAN_splitting_of_top_two_valence_bands_eV": 0.0, "structure_before_relaxing": {"cell_A": [[3.995, 0.0, 0.0], [0.0, 5.65, 0.0], [0.0, 0.0, 3.995]], "symbols": ["Ge", "Ge", "Ge", "Ge"], "positions_A": [[0.0, 0.0, 0.999], [0.0, 1.412, 2.996], [1.998, 2.825, 2.996], [1.998, 4.238, 0.999]]}, "structure_after_relaxing": {"cell_A": [[3.995, 0.0, 0.0], [0.0, 5.65, 0.0], [0.0, 0.0, 3.995]], "symbols": ["Ge", "Ge", "Ge", "Ge"], "positions_A": [[0.0, 0.0, 0.999], [0.0, 1.412, 2.996], [1.998, 2.825, 2.996], [1.998, 4.238, 0.999]]}}, "superlattice_before_relaxing": {"cell_A": [[7.99, 0.0, 0.0], [0.0, 11.3, 0.0], [0.0, 0.0, 31.724]], "symbols": ["Zn", "S", "Zn", "S", "Zn", "Te", "Zn", "S", "Zn", "S", "Zn", "S", "Zn", "S", "Zn", "Te", "Zn", "S", "Zn", "S", "Zn", "S", "Zn", "S", "Zn", "S", "Zn", "Te", "Zn", "Te", "Zn", "Te", "Zn", "S", "Zn", "S", "Zn", "Te", "Zn", "S", "Zn", "S", "Zn", "S", "Zn", "S", "Zn", "Te", "Zn", "S", "Zn", "S", "Zn", "S", "Zn", "S", "Zn", "S", "Zn", "Te", "Zn", "Te", "Zn", "Te", "Ge", "Ge", "Ge", "Ge", "Ge", "Ge", "Ge", "Ge", "Ge", "Ge", "Ge", "Ge", "Ge", "Ge", "Ge", "Ge", "Ge", "Ge", "Ge", "Ge", "Ge", "Ge", "Ge", "Ge", "Ge", "Ge", "Ge", "Ge", "Ge", "Ge", "Ge", "Ge", "Ge", "Ge", "Ge", "Ge", "Ge", "Ge", "Ge", "Ge", "Ge", "Ge", "Ge", "Ge", "Ge", "Ge", "Ge", "Ge", "Ge", "Ge", "Ge", "Ge", "Ge", "Ge", "Ge", "Ge", "Ge", "Ge", "Ge", "Ge", "Ge", "Ge", "Ge", "Ge"], "positions_A": [[0.147, 0.015, 1.149], [0.018, 1.575, 2.894], [1.983, 2.872, 2.947], [1.997, 4.245, 1.034], [7.977, 0.177, 4.717], [0.013, 1.537, 6.908], [2.125, 3.032, 6.887], [1.991, 4.241, 4.866], [0.007, 5.56, 1.006], [0.024, 6.932, 2.934], [2.013, 8.299, 2.829], [2.008, 9.892, 1.052], [0.023, 5.59, 4.906], [0.059, 6.908, 6.916], [1.851, 8.472, 7.05], [1.997, 9.896, 4.885], [3.858, 0.14, 0.998], [3.969, 1.556, 2.931], [5.999, 2.846, 2.929], [5.999, 4.244, 1.033], [3.976, 0.288, 4.936], [3.966, 1.573, 6.927], [5.853, 2.996, 6.902], [5.994, 4.242, 4.868], [4.001, 5.466, 1.128], [3.96, 6.925, 2.925], [5.967, 8.145, 2.943], [5.983, 9.89, 1.031], [3.974, 5.492, 4.76], [3.979, 6.957, 6.898], [6.193, 8.305, 6.888], [5.969, 9.891, 4.87], [0.147, 0.015, 9.021], [0.018, 1.575, 10.766], [1.983, 2.872, 10.819], [1.997, 4.245, 8.906], [7.977, 0.177, 12.589], [0.013, 1.537, 14.78], [2.125, 3.032, 14.759], [1.991, 4.241, 12.737], [0.007, 5.56, 8.878], [0.024, 6.932, 10.805], [2.013, 8.299, 10.701], [2.008, 9.892, 8.924], [0.023, 5.59, 12.778], [0.059, 6.908, 14.788], [1.851, 8.472, 14.922], [1.997, 9.896, 12.756], [3.858, 0.14, 8.87], [3.969, 1.556, 10.803], [5.999, 2.846, 10.801], [5.999, 4.244, 8.905], [3.976, 0.288, 12.807], [3.966, 1.573, 14.798], [5.853, 2.996, 14.773], [5.994, 4.242, 12.739], [4.001, 5.466, 8.999], [3.96, 6.925, 10.797], [5.967, 8.145, 10.815], [5.983, 9.89, 8.903], [3.974, 5.492, 12.631], [3.979, 6.957, 14.77], [6.193, 8.305, 14.76], [5.969, 9.891, 12.742], [7.99, 0.0, 16.742], [7.99, 1.412, 18.74], [1.998, 2.825, 18.74], [1.998, 4.238, 16.742], [7.99, 0.0, 20.737], [7.99, 1.412, 22.735], [1.998, 2.825, 22.735], [1.998, 4.238, 20.737], [7.99, 0.0, 24.732], [7.99, 1.412, 26.73], [1.998, 2.825, 26.73], [1.998, 4.238, 24.732], [7.99, 0.0, 28.728], [7.99, 1.412, 30.725], [1.998, 2.825, 30.725], [1.998, 4.238, 28.728], [7.99, 5.65, 16.742], [7.99, 7.062, 18.74], [1.998, 8.475, 18.74], [1.998, 9.888, 16.742], [7.99, 5.65, 20.737], [7.99, 7.062, 22.735], [1.998, 8.475, 22.735], [1.998, 9.888, 20.737], [7.99, 5.65, 24.732], [7.99, 7.062, 26.73], [1.998, 8.475, 26.73], [1.998, 9.888, 24.732], [7.99, 5.65, 28.728], [7.99, 7.062, 30.725], [1.998, 8.475, 30.725], [1.998, 9.888, 28.728], [3.995, 0.0, 16.742], [3.995, 1.412, 18.74], [5.993, 2.825, 18.74], [5.993, 4.238, 16.742], [3.995, 0.0, 20.737], [3.995, 1.412, 22.735], [5.993, 2.825, 22.735], [5.993, 4.238, 20.737], [3.995, 0.0, 24.732], [3.995, 1.412, 26.73], [5.993, 2.825, 26.73], [5.993, 4.238, 24.732], [3.995, 0.0, 28.728], [3.995, 1.412, 30.725], [5.993, 2.825, 30.725], [5.993, 4.238, 28.728], [3.995, 5.65, 16.742], [3.995, 7.062, 18.74], [5.993, 8.475, 18.74], [5.993, 9.888, 16.742], [3.995, 5.65, 20.737], [3.995, 7.062, 22.735], [5.993, 8.475, 22.735], [5.993, 9.888, 20.737], [3.995, 5.65, 24.732], [3.995, 7.062, 26.73], [5.993, 8.475, 26.73], [5.993, 9.888, 24.732], [3.995, 5.65, 28.728], [3.995, 7.062, 30.725], [5.993, 8.475, 30.725], [5.993, 9.888, 28.728]]}, "superlattice_after_relaxing": {"cell_A": [[7.99, 0.0, 0.0], [0.0, 11.3, 0.0], [0.0, 0.0, 31.724]], "symbols": ["Zn", "S", "Zn", "S", "Zn", "Te", "Zn", "S", "Zn", "S", "Zn", "S", "Zn", "S", "Zn", "Te", "Zn", "S", "Zn", "S", "Zn", "S", "Zn", "S", "Zn", "S", "Zn", "Te", "Zn", "Te", "Zn", "Te", "Zn", "S", "Zn", "S", "Zn", "Te", "Zn", "S", "Zn", "S", "Zn", "S", "Zn", "S", "Zn", "Te", "Zn", "S", "Zn", "S", "Zn", "S", "Zn", "S", "Zn", "S", "Zn", "Te", "Zn", "Te", "Zn", "Te", "Ge", "Ge", "Ge", "Ge", "Ge", "Ge", "Ge", "Ge", "Ge", "Ge", "Ge", "Ge", "Ge", "Ge", "Ge", "Ge", "Ge", "Ge", "Ge", "Ge", "Ge", "Ge", "Ge", "Ge", "Ge", "Ge", "Ge", "Ge", "Ge", "Ge", "Ge", "Ge", "Ge", "Ge", "Ge", "Ge", "Ge", "Ge", "Ge", "Ge", "Ge", "Ge", "Ge", "Ge", "Ge", "Ge", "Ge", "Ge", "Ge", "Ge", "Ge", "Ge", "Ge", "Ge", "Ge", "Ge", "Ge", "Ge", "Ge", "Ge", "Ge", "Ge", "Ge", "Ge"], "positions_A": [[0.185, 0.001, 0.992], [0.02, 1.455, 2.861], [1.995, 2.742, 2.929], [2.001, 4.143, 0.991], [7.978, 0.046, 4.673], [0.012, 1.39, 6.876], [2.122, 2.882, 6.858], [1.993, 4.105, 4.847], [0.003, 5.528, 0.969], [0.024, 6.768, 2.992], [2.007, 8.115, 2.799], [2.009, 9.736, 1.034], [0.022, 5.438, 4.929], [0.054, 6.783, 6.905], [1.85, 8.337, 6.987], [1.997, 9.761, 4.82], [3.837, 0.031, 1.074], [3.971, 1.434, 3.006], [5.989, 2.712, 2.931], [5.996, 4.134, 1.018], [3.973, 0.151, 4.963], [3.966, 1.433, 6.931], [5.855, 2.849, 6.873], [5.992, 4.107, 4.856], [4.004, 5.503, 0.894], [3.961, 6.756, 2.881], [5.975, 7.96, 2.913], [5.999, 9.793, 1.057], [3.975, 5.356, 4.733], [3.98, 6.829, 6.865], [6.192, 8.183, 6.843], [5.966, 9.76, 4.81], [0.148, -0.124, 8.991], [0.02, 1.434, 10.743], [1.99, 2.733, 10.762], [2.0, 4.113, 8.861], [7.968, 0.009, 12.551], [-0.008, 1.454, 14.721], [2.167, 2.934, 14.737], [1.993, 4.093, 12.676], [0.007, 5.422, 8.848], [0.026, 6.787, 10.772], [2.013, 8.151, 10.627], [2.006, 9.75, 8.858], [0.01, 5.423, 12.723], [-0.0, 6.839, 14.709], [1.8, 8.387, 14.878], [1.992, 9.743, 12.66], [3.858, -0.012, 8.84], [3.969, 1.413, 10.753], [5.995, 2.701, 10.731], [6.0, 4.111, 8.854], [3.978, 0.106, 12.72], [3.991, 1.399, 14.7], [5.81, 2.946, 14.715], [5.988, 4.098, 12.639], [4.005, 5.339, 8.968], [3.961, 6.783, 10.783], [5.972, 8.003, 10.797], [5.986, 9.746, 8.878], [3.978, 5.345, 12.621], [3.993, 6.933, 14.725], [6.193, 8.369, 14.932], [5.969, 9.732, 12.734], [7.986, 0.025, 16.946], [7.988, 1.57, 18.822], [1.989, 2.97, 18.762], [2.021, 4.288, 16.71], [7.99, 0.148, 20.805], [7.993, 1.574, 22.781], [1.997, 2.986, 22.771], [1.998, 4.381, 20.761], [7.992, 0.149, 24.762], [7.989, 1.553, 26.757], [2.0, 2.954, 26.77], [2.0, 4.384, 24.778], [7.993, 0.175, 28.766], [8.028, 1.471, 30.835], [2.0, 2.91, 30.675], [2.003, 4.409, 28.74], [7.988, 5.671, 16.801], [7.987, 7.249, 18.71], [2.002, 8.667, 18.789], [1.97, 9.93, 16.697], [7.991, 5.799, 20.711], [7.993, 7.202, 22.733], [2.0, 8.619, 22.791], [1.995, 10.039, 20.802], [7.994, 5.799, 24.745], [7.988, 7.216, 26.742], [2.002, 8.625, 26.791], [1.999, 10.037, 24.786], [8.003, 5.812, 28.743], [8.006, 7.073, 30.831], [2.003, 8.517, 30.699], [2.001, 10.061, 28.789], [3.992, 0.047, 16.736], [3.995, 1.56, 18.704], [5.999, 2.974, 18.759], [5.962, 4.289, 16.701], [3.994, 0.149, 20.732], [3.994, 1.573, 22.738], [5.995, 2.984, 22.779], [5.99, 4.382, 20.765], [3.998, 0.152, 24.742], [4.003, 1.55, 26.758], [5.997, 2.971, 26.795], [5.994, 4.387, 24.788], [4.001, 0.175, 28.787], [3.965, 1.474, 30.872], [5.998, 2.851, 30.739], [5.997, 4.395, 28.802], [3.991, 5.661, 17.015], [3.993, 7.261, 18.834], [5.982, 8.668, 18.801], [6.013, 9.928, 16.72], [3.993, 5.797, 20.786], [3.994, 7.203, 22.779], [5.992, 8.612, 22.774], [5.994, 10.041, 20.803], [3.996, 5.797, 24.768], [4.004, 7.218, 26.746], [5.995, 8.638, 26.738], [5.995, 10.04, 24.748], [3.992, 5.811, 28.73], [3.99, 7.075, 30.8], [5.998, 8.437, 30.548], [5.998, 10.053, 28.727]]}, "run_times": ["r²SCAN+rVV10 relaxation of a strained layer in VASP, 2 runs (4 to 32 atoms): 65 to 2,849 s each on 16 vCPUs (AMD EPYC, Intel Xeon).", "r²SCAN and HSE06 levels of a strained layer in VASP, 2 runs (4 to 32 atoms): 246 to 1,948 s each on 16 vCPUs (AMD EPYC, Intel Xeon).", "r²SCAN levels of a strained layer, without and with spin–orbit coupling, in VASP, 2 runs (4 to 32 atoms): 62 to 786 s each on 16 vCPUs (AMD EPYC, Intel Xeon).", "r²SCAN relaxation of the superlattice in VASP (128 atoms): 3,720 s on 60 vCPUs (AMD EPYC)."]}